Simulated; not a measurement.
{"formula": "C4H4N6O4", "space_group": "P2_1/c", "property": "Bader charges", "method": {"name": "r²SCAN+rVV10, with Bader's analysis of the density", "program": "our DFT code", "known_error": "In our tests on over 100 crystals, our DFT code's and VASP's mean charges of an element differed by 0.01 e in the median, and by about 0.3 e at most, in perchlorates, where our DFT code's match a calculation with all the electrons."}, "notes": ["Sites are numbered by element in the order of the structure's list, and are given only where an element's atoms differ by 0.05 e or more.", "A Bader charge is not an oxidation state: in a salt it's usually smaller, and in an alloy it also counts how the atoms share the space.", "Our own script averages the atoms' charges, and gives any maximum of the density on a bond between two like atoms of a non-metal or metalloid to those atoms."], "caution": "The crystal's structure or ground state is in some doubt; see the notes after the results.", "structure": {"cell": {"a": 8.961, "b": 12.795, "c": 6.243, "beta": 106.11}, "sites": [["C", "4e", 0.0387, 0.1145, 0.271], ["C", "4e", 0.0907, 0.2217, 0.2819], ["C", "4e", 0.2745, 0.0567, 0.2605], ["C", "4e", 0.3349, 0.1624, 0.2821], ["H", "4e", 0.0452, 0.1234, 0.7776], ["H", "4e", 0.1131, 0.705, 0.7287], ["H", "4e", 0.4409, 0.6327, 0.2173], ["H", "4e", 0.5105, 0.2638, 0.3024], ["O", "4e", 0.1577, 0.494, 0.2552], ["O", "4e", 0.2057, 0.6566, 0.209], ["O", "4e", 0.3048, 0.6196, 0.702], ["O", "4e", 0.4933, 0.0198, 0.7398], ["N", "4e", -0.0003, 0.6963, 0.7194], ["N", "4e", 0.1167, 0.5862, 0.2317], ["N", "4e", 0.1308, 0.037, 0.2565], ["N", "4e", 0.2383, 0.2405, 0.2902], ["N", "4e", 0.367, 0.533, 0.7397], ["N", "4e", 0.4799, 0.1873, 0.2924]], "relaxed_in": "r²SCAN+rVV10", "starting_structure": "a measured one from the Crystallography Open Database"}, "values": {"mean_charges_e": {"C": 1.13, "H": 0.51, "O": -0.51, "N": -0.75}, "charges_of_unlike_sites_e": {"C1": 0.97, "C2": 1.27, "C3": 0.98, "C4": 1.28, "N1": -1.32, "N2": 0.32, "N3": -1.28, "N4": -1.28, "N5": 0.34, "N6": -1.29}, "mean_basin_volumes_Å3": {"C": 6.4, "H": 2.6, "O": 15.4, "N": 12.3}}, "ground_state": {"method": "r²SCAN+rVV10", "program": "our DFT code", "energy_above_hull_meV_per_atom": 463, "magnetic_order": "none"}, "notes_on_the_results": {"notes": ["The remaining notes are on the crystal's structure and ground state.", "Its volume ends 6% smaller than in the measured structure from which it began. The calculation leaves out thermal and zero-point expansion.", "In our tests on crystals of molecules, so narrow a gap in r²SCAN+rVV10 was typically 25 to 40% narrower than HSE06's, which may itself be too narrow."]}, "run_times": {"this_property": ["Our DFT code, r²SCAN+rVV10 single point with Bader charges (72 atoms, 60 k-points): 63 s on 16 vCPUs (Intel Xeon)."]}}